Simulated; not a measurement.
{"formula": "V4Mn5Ga", "space_group": "P4/mmm", "property": "magnetic ground state among collinear orders", "method": {"name": "r²SCAN", "program": "dft", "known_error": "On metals of V to Ni other than oxides and halides in our tests, it told rightly whether a magnet has a net moment or is an antiferromagnet in 82 of 96, made strong magnets' net moments 14% too large on average, and gave moments to 13 of 22 that have no magnetic order. Its competing phases and elements may have used any of our builds. Put on one zero, their energies agreed within 0.13 meV per atom in nine of ten, but about one magnetic run in fifty ended in another state."}, "notes": ["The moments are spins alone, and a site's is that within a sphere whose radius is about 0.4 of its atom's shortest bond.", "A label such as V1 counts that element's sites, in the structure's order.", "Plain r²SCAN's moments in the antiferromagnetic metals that we tested were about right where the measured ones are large, but 1 to 2 μB too high where those are about 2 μB or less. Plain r²SCAN also gives moments, small or large, to many metals that have no magnetic order.", "r²SCAN's large moments on V or Mn made several metals' volumes over 5% too large in our tests."], "caution": "Some of these results are doubtful; see the notes after them.", "values": {"magnetic_order": "antiferromagnetic", "kind_of_order_is_decided_in_this_method": false, "net_moment_μB_per_formula_unit": 0.0, "site_moments_μB": {"V1": [2.15, -2.15], "V2": [1.97, -1.97], "Mn1": [2.96, -2.96], "Mn2": [3.01, -3.01], "Mn3": [3.16, -3.16]}, "list_of_orders": [{"order": "Mn opposed to V (spins opposed in all of the Mn3–V2 pairs at 2.55 Å, all of the Mn2–V1 pairs at 2.60 Å, none of the Mn2–Mn3 pairs at 2.92 Å, none of the Mn1–Mn2 pairs at 2.96 Å, none of the Mn1–Mn1 pairs at 3.03 Å and none of the Mn3–Mn3 pairs at 3.03 Å)", "energy_meV_per_magnetic_atom": 0}, {"order": "the ground state's order (spins opposed in all of the Mn3–V2 pairs at 2.55 Å, all of the Mn2–V1 pairs at 2.60 Å, none of the Mn2–Mn3 pairs at 2.92 Å, none of the Mn1–Mn2 pairs at 2.96 Å, none of the Mn1–Mn1 pairs at 3.03 Å and 1/5 of the Mn3–Mn3 pairs at 3.03 Å)", "energy_meV_per_magnetic_atom": 4.9}, {"order": "spins opposed in all of the Mn3–V2 pairs at 2.55 Å, all of the Mn2–V1 pairs at 2.60 Å, half of the Mn2–Mn3 pairs at 2.92 Å, none of the Mn1–Mn2 pairs at 2.96 Å, none of the Mn1–Mn1 pairs at 3.03 Å and 1/5 of the Mn3–Mn3 pairs at 3.03 Å (2.0 μB on only 3/4 of the V)", "energy_meV_per_magnetic_atom": 92}]}, "structure": {"cell": {"a": 3.069, "c": 14.541}, "sites": [["V", "2g", 0, 0, 0.1022], ["V", "2g", 0, 0, 0.3065], ["Mn", "1c", 0.5, 0.5, 0], ["Mn", "2h", 0.5, 0.5, 0.2012], ["Mn", "2h", 0.5, 0.5, 0.3987], ["Ga", "1b", 0, 0, 0.5]], "relaxed_in": "r²SCAN", "starting_structure": "a calculated one from the Alexandria database"}, "ground_state": {"method": "r²SCAN", "program": "dft", "energy_above_hull_meV_per_atom": 16}, "notes_on_the_results": {"notes": ["By their coarse meshes of k-points, the list's energies can be several meV off.", "The magnetic order is undecided, since the lowest states are too close to rank with confidence. One of them has a net moment of 4.8 μB per formula unit, and the values are for another. Spins are opposed in all of the Mn3–V2 pairs at 2.55 Å and in all of the Mn2–V1 pairs at 2.60 Å. The spins form alternating (001) layers, 1.3 to 2.9 Å apart.", "This is the lowest state found from 75 collinear starts. The list's distances and energies, per V or Mn atom, are from rougher runs with fewer k-points, on the structure relaxed from parallel spins. With the two compared states relaxed and with the full k-points, this state lies 0.8 meV per V or Mn atom below the state that parallel spins led to. The order that is lowest in the list ends 0.8 meV per V or Mn atom above this one. Some spins of a parallel start turned over by themselves, so there is no relaxed parallel state to compare with. The list leaves out further states, from +96 up."]}}